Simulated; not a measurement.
{"step": "Ti(HBr)(NH2)Br* → Ti(NH2)Br* + HBr*", "face": "TiN(100)", "about": "Part of a network of reactions for the thermal atomic layer deposition of TiN on itself. The slab was cut from the crystal at rev-vdW-DF2's lattice (a = 4.230 Å), and is 6.4 Å thick, with its lowest 50% of atoms held and N and Ti outermost. In rev-vdW-DF2 it had the lowest surface energy of 6 endings with the film's own formula, of 6 low-index faces that aren't polar, each in its smallest cell. In rev-vdW-DF2's tests of this slab with Cl, CO and an adatom, a finer k-mesh than the energies' moved an energy of adsorption by up to 0.03 eV (1.4%), a wider cell (where the site was the same) by 0.010 eV (0.5%), and more held layers by 0.12 eV (6.2%), where the percentages are of those energies' mean size. Its low work function can bring the program's warning of density in the vacuum, but 7.5 Å more vacuum moved the energies of NH₃, NH₂ and Br by under 0.001 eV (0.1% of their binding). Vibrations are taken on a rigid slab, so by the reduced mass the stretch of a bond to one of its N, other than H's, can be a quarter or more too low.", "method": "Plane-wave PAW DFT in our DFT code. rev-vdW-DF2 made the structures and vibrations, from starts that learned potentials proposed, and r²SCAN+rVV10, optB88-vdW and RPBE are single points on those structures. optB88-vdW is close kin to rev-vdW-DF2, so their agreement shows little, and RPBE has no dispersion, so it binds large fragments too weakly. A star marks what is adsorbed. Each fragment is alone in its cell on a clean face, where a film that grows is crowded and rough. Energies are electronic, with no zero-point energy unless they say so. The slab is Ti48N48, with its lowest 48 atoms held, in a cell of 1.07 nm² by 25 Å, with a dipole correction. Its k-mesh is 2×2 shifted for structures and 3×3 for energies, which are extrapolated from a Gaussian smearing of 0.2 eV. Each energy had a search for lower electronic states. rev-vdW-DF2's also tested for a magnet, and the other methods have spin only where it found one. Wavenumbers are with the slab held still, so by the reduced mass the stretch of a bond to one of its atoms is too low, by up to about half where that atom is much the lighter. Reactants and products are each at their lowest found, and apart, from runs that aren't among those timed here. Atoms count as bonded within 1.22 times the sum of their covalent radii plus 0.1 Å, and hollows of different stacking aren't told apart.", "search": "The learned potential PET-MAD began 18 scans and 40 guesses with the bonds half made, and refined the lowest, which it also tried at 24 other places. Another learned potential climbed from 32 copies of the lowest tops. DFT tried 1 of the lowest paths, and a lower one may exist. Moves between sites and conformers are taken to be faster than the step. One calculator jumped between all these structures, which is the likely cause of any warning on its trajectory's energy.", "known_errors": ["Against 15 barriers of small molecules on Ru, Rh, Ir and NiAl, derived from measurements (three are those of functionals that match molecular beams, one of them RPBE), the mean absolute error was 0.41 eV (46% of the mean size) in rev-vdW-DF2, 0.50 (55%) in r²SCAN+rVV10, 0.35 (39%) in optB88-vdW and 0.16 (18%) in RPBE. On average rev-vdW-DF2 put the 7 from the gas 0.56 eV (77%) too low, the 5 splittings on the surface 0.29 eV (31%) too low and the 3 recombinations 0.28 eV (22%) too high. In rev-vdW-DF2, 29 differences between them of over 0.2 eV (0.87 on average) were 58% off, and 86% had the right sign. So rev-vdW-DF2 missed our pass mark (0.2 eV and 25%, with differences under 50% off and 85% right in sign). RPBE met it. Trends between faces are barely tested. No measured case had a halogen, a precursor or a large ligand, or was on Mo or a silicide.", "In all 26 whole reactions that were checked against tabulated enthalpies (of metal halides, carbonyls and RuO₄), all four methods put the way from the gaseous precursor to the film too far uphill, by a mean 1.6 to 1.9 eV a molecule (47% to 57% of the mean size). Their spread doesn't show this error, and how it's shared among the steps is unknown.", "A random 162 steps were searched again on PET-MAD alone, about three times as hard and from another seed. In rev-vdW-DF2 its top was over 0.1 eV lower (about 14% of a typical barrier) in 24, and that much higher in 11. Only 10 of the lower ones were converged saddles that lead to the products, and those were at most 0.5 eV lower.", "As a test of the program alone, VASP made r²SCAN+rVV10 single points on the same structures for 1099 steps of smaller fragments without spin. Its barriers differed from our DFT code's by a mean 0.004 eV (0.6% of their mean size), and by at most 0.03."], "outcome": "The top is a saddle that was converged on DFT's forces, with a negative curvature along its mode. DFT relaxations from its two sides gave the structures before and after it. Those could stop at 0.05 eV/Å, so either may be a shelf and no true minimum.", "top_above_the_reactants_eV": {"rev-vdW-DF2": 0.12, "r²SCAN+rVV10": 0.11, "optB88-vdW": 0.11, "RPBE": 0.06, "range": "0.06 eV, of values near zero (0.01 eV without RPBE)"}, "rates": {"about": "By transition-state theory, at kT/h over the highest in free energy of the top and the two sides, with no tunnelling, diffusion or count of equivalent paths. Where two fragments meet, a constant is per site, and is to be multiplied by both coverages. The adsorbate's atoms vibrate harmonically on a rigid slab, with imaginary modes and those under 50 cm⁻¹ raised to that, which understates the entropy of what is loosely bound.", "°C": [200, 300, 400], "forward": {"rev-vdW-DF2_zero_point_change_to_the_top_eV": 0.0, "rev-vdW-DF2_prefactor_over_the_top_at_300_°C_per_s": "6.7e+12", "log10_rate_constant_per_s": {"rev-vdW-DF2": [11.4, 11.7, 11.9], "r²SCAN+rVV10": [11.6, 11.8, 12.0], "optB88-vdW": [11.6, 11.8, 12.0], "RPBE": [12.1, 12.3, 12.4], "range": [0.7, 0.6, 0.5], "range_without_RPBE": [0.2, 0.1, 0.1]}}}, "in_rev-vdW-DF2": {"apart": {"Ti(HBr)(NH2)Br*": "Ti to 1 N and 4 Ti; Br to 1 Ti; N to 1 Ti", "Ti(NH2)Br*": "Ti to 1 N and 4 Ti; Br to 1 Ti; N to 1 Ti"}, "along_the_path": {"before": {"eV_against_the_top_on_the_structures_mesh": -0.12, "parting_Ti1–Br2_Å": 2.61, "bonded": "Ti to 1 N and 4 Ti; Br to 1 Ti; N to 1 Ti"}, "top": {"eV_against_the_top_on_the_structures_mesh": 0.0, "parting_Ti1–Br2_Å": 3.38, "bonded": "Ti to 1 N and 4 Ti; Br to 1 Ti; N to 1 Ti"}, "after": {"eV_against_the_top_on_the_structures_mesh": -0.1, "parting_Ti1–Br2_Å": 4.51, "bonded": "Ti to 1 N and 4 Ti; Br to 1 Ti (×2); N to 1 Ti"}}, "at_the_top": {"bonds_to_the_slab_Å": {"Ti1–N(s)": [1.89], "Ti1–Ti(s)": [2.89, 2.9, 3.01, 3.04], "Br4–Ti(s)": [2.84], "N5–Ti(s)": [2.22]}, "own_bonds_Å": {"Br2–H3": 1.48, "Ti1–Br4": 2.47, "Ti1–N5": 2.02, "N5–H6": 1.02, "N5–H7": 1.02}, "bader_charge_e": -0.15, "bader_charges_e": {"Ti1": 1.25, "Br2": -0.22, "H3": 0.07, "Br4": -0.67, "N5": -1.29, "H6": 0.35, "H7": 0.35}, "work_function_eV": {"clean": 3.17, "with_it": 3.42}, "d_band_centre_of_the_bonded_atoms_when_clean_eV": 0.79, "largest_move_of_a_slab_atom_Å": 0.15, "wavenumbers_cm-1": "28i 32 42 47 74 84 108 158 243 258 264 302 367 457 548 574 612 1451 2065 3358 3447", "structure_Å": "Ti1 0.00 0.00 1.90; Br2 -2.76 -1.39 3.28; H3 -3.38 -1.96 4.50; Br4 -0.36 2.28 2.77; N5 0.56 -1.91 2.19; H6 1.51 -2.12 2.52; H7 -0.10 -2.53 2.67; Ti(s) -0.35 2.24 -0.07; Ti(s) 2.24 0.52 -0.09; Ti(s) -2.08 -0.35 -0.08; Ti(s) 0.52 -2.09 -0.03; N(s) 0.08 0.08 0.02"}}, "notes": ["HBr* has no energy, as it relaxed to Br* + H*."], "doubts": ["Some of these results are doubtful; see the notes after them."], "notes_on_the_results": {"doubts": ["No minimum was found for HBr on this face, so the barrier leaves out the products. With HBr as a gas they lie 0.42 eV above the reactants in rev-vdW-DF2, and 0.29 eV above this top, so freeing it takes at least that much more."]}, "run_times": ["a search for a fragment's poses with the learned potential PET-MAD (103 atoms): 470 s on 16 vCPUs (AMD EPYC).", "a search for a step's saddles with the learned potential PET-MAD (103 atoms): 1,592 s on 16 vCPUs (AMD EPYC).", "rev-vdW-DF2 search for a saddle and its ends in our DFT code, with the learned potential PET-MAD choosing the steps, 2 runs (103 atoms): 289 to 537 s each on 16 vCPUs (AMD EPYC, Intel Xeon).", "rev-vdW-DF2 relaxation of a slab in our DFT code (96 atoms): 72 s on 16 vCPUs (Intel Xeon).", "rev-vdW-DF2 single point on a slab in our DFT code, with a search for lower electronic states, 3 runs (96 to 103 atoms): 53 to 480 s each on 16 vCPUs (AMD EPYC, Intel Xeon).", "r²SCAN+rVV10 single point on a slab in our DFT code, with a search for lower electronic states, 2 runs (96 to 103 atoms): 141 to 189 s each on 16 vCPUs (AMD EPYC).", "optB88-vdW single point on a slab in our DFT code, with a search for lower electronic states, 2 runs (96 to 103 atoms): 53 to 225 s each on 16 vCPUs (AMD EPYC, Intel Xeon).", "RPBE single point on a slab in our DFT code, with a search for lower electronic states, 2 runs (96 to 103 atoms): 125 to 173 s each on 16 vCPUs (Intel Xeon).", "searches for saddles and their ends with a learned potential, and not DFT (103 atoms): 44 s on one shared H100.", "rev-vdW-DF2 force constants of an adsorbate by finite differences in our DFT code, 2 runs (103 atoms): 327 to 356 s each on 16 vCPUs (AMD EPYC)."]}